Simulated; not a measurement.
{"formula": "FrK5I6", "space_group": "C2/m", "property": "refractive index and optical absorption", "method": {"name": "r²SCAN with spin–orbit coupling, by independent particles, with the shift that would give HSE06's gap without the coupling, and without excitons, local fields or phonons", "program": "dft", "known_error": "In our tests it missed 15 measured gaps of compounds of Tl, Pb or Bi by 0.4 eV on average, mostly too low, and eight refractive indices were 4% too high."}, "notes": ["Each transition is smeared by 0.1 eV, which limits how well an onset is placed.", "The onsets rest on HSE06's gap, which is too narrow in such halides, and leave out excitons, which lower a real edge and so take back part of that error. In our tests on five, that gap lay from 1.5 eV under the measured edge of absorption to 0.3 above it.", "The remaining notes are on the crystal's structure and ground state.", "Nearly all the compounds of Fr from which the hull is built are copies of like elements' compounds, so a missing competing phase is likelier than usual.", "The gap of a halide in r²SCAN+rVV10 is typically 25 to 35% too narrow, by our tests.", "With spin–orbit coupling a gap in r²SCAN+rVV10 is usually too narrow, so it needn't be nearer the real one than the gap without."], "structure": {"cell": {"a": 8.779, "b": 15.186, "c": 8.76, "beta": 109.63}, "sites": [["Fr", "2a", 0, 0, 0], ["K", "2d", 0, 0.5, 0.5], ["K", "4g", 0, 0.3317, 0], ["K", "4h", 0, 0.1607, 0.5], ["I", "4i", 0.2664, 0, 0.7408], ["I", "8j", 0.2357, 0.3236, 0.7385]], "relaxed_in": "r²SCAN+rVV10", "starting_structure": "a guess, made by putting other elements into another crystal's structure, with its cell estimated from like compounds, by learned potentials and a fit to DFT's volumes"}, "values": {"refractive_index_at_long_wavelengths": 1.73, "electronic_permittivity": 2.98, "refractive_index_at_589_nm": 1.77, "birefringence_at_long_wavelengths": 0.001, "birefringence_at_589_nm": 0.001, "abbe_number": 26, "onset_of_direct_absorption_at_1_per_μm_eV": 4.64, "onset_above_band_gap_eV": 0.1, "onset_of_direct_absorption_at_10_per_μm_eV": 5.54, "direct_absorption_at_589_nm_per_μm": 0, "efficiency_of_an_ideal_solar_cell_0.5_μm_thick_by_direct_absorption_percent": 0.0}, "ground_state": {"method": "r²SCAN+rVV10", "program": "dft", "energy_above_hull_meV_per_atom": 23, "magnetic_order": "none"}, "notes_on_the_results": {"notes": ["Every transition is moved up by 0.37 eV, which without the coupling would make the least direct gap 4.84 eV, as in HSE06. The coupling narrows r²SCAN's least direct gap by 0.30 eV, to 4.16 eV, which the shift makes 4.54 eV. It narrows r²SCAN's band gap by 0.30 eV, and the same change turns the 4.84 eV in HSE06 into 4.54 eV.", "The polarisations' onsets lie close together: their spread, from where one reaches 1 per μm to where all do, is 0.01 eV.", "Up to 12 eV, the mean ε₂, smoothed by 0.1 eV, has peaks of 4.4 at 6.9 eV and 5.0 at 8.4 eV.", "Without the coupling, by the same functional and shift, absorption would reach 1 per μm at 4.92 eV, which is 0.08 eV above its band gap of 4.84 eV; the index at 589 nm would be 1.76; the Abbe number would be 26.9; a film's efficiency would be 0.0%."]}, "run_times": {"this_property": ["r²SCAN single point, 2 runs (12 atoms): 25 s (3×3×3 k-mesh) and 52 s (80 k-points) on 4 vCPUs (Intel Xeon).", "r²SCAN single point with band energies (12 atoms, 3×3×3 k-mesh, bands at 52 k-points): 11 s on 16 vCPUs (AMD EPYC).", "r²SCAN single point with band energies (12 atoms, 3×3×3 k-mesh, bands at 5 k-points): 33 s on 4 vCPUs (Intel Xeon).", "HSE06 single point with band energies (12 atoms, 12 k-points, bands at 4 k-points): 22 s on 32 vCPUs (Intel Xeon).", "r²SCAN+SOC single point with band energies (12 atoms, 3×3×3 k-mesh, with a search for the band edges over many further k-points): 5.0 min on 16 vCPUs (AMD EPYC).", "r²SCAN+SOC single point with independent-particle optics (12 atoms, 36 k-points, 288-point k-mesh for the optics, 180 empty bands): 36 min on 16 vCPUs (AMD EPYC).", "r²SCAN single point with independent-particle optics (12 atoms, 36 k-points, 288-point k-mesh for the optics, 90 empty bands): 2.0 min on 16 vCPUs (AMD EPYC).", "r²SCAN single point with independent-particle optics (12 atoms, 36 k-points, 90 empty bands, k·p interpolation between the k-points): 15 min on 4 vCPUs (Intel Xeon).", "Together these used 13 vCPU-hours."]}}